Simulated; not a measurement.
{"formula": "Tl2HgAuCl6", "space_group": "C2/m", "property": "refractive index and optical absorption", "method": {"name": "r²SCAN+rVV10 by independent particles, moved to HSE06's gap, without excitons, local fields, phonons or spin–orbit coupling", "program": "dft", "known_error": "We have no test on magnets, and in our tests on 54 other crystals with direct gaps over 1.2 eV, it missed the refractive index measured below the gap by 3% on average."}, "notes": ["The onsets share the error of HSE06's gap. We have no test on such magnets, and in our tests on 44 magnetic insulators of 3d metals HSE06 missed the measured gap by 0.7 eV on average.", "The remaining notes are on the crystal's structure and ground state.", "Without a U, the gap in r²SCAN+rVV10 of a compound with moments on an open d shell can be several times too narrow.", "r²SCAN+rVV10 can choose the wrong magnetic order, or give one to a crystal that really has none."], "caution": "Some of these results are doubtful; see the notes after them.", "values": {"refractive_index_at_long_wavelengths": 2.19, "electronic_permittivity": 4.81, "refractive_index_at_589_nm": 1.96, "refractive_index_at_589_nm_by_polarisation": {"along b": 1.55, "at 57° from c": 2.07, "at 28° from a": 2.2}, "birefringence_at_long_wavelengths": 0.341, "birefringence_at_589_nm": 0.644, "abbe_number": null, "onset_of_direct_absorption_at_1_per_μm_eV": 1.55, "onset_above_band_gap_eV": 0.04, "onset_of_direct_absorption_at_10_per_μm_eV": 1.57, "direct_absorption_at_589_nm_per_μm": 0, "efficiency_of_an_ideal_solar_cell_0.5_μm_thick_by_direct_absorption_percent": 13.9}, "structure": {"cell": {"a": 11.563, "b": 6.943, "c": 8.02, "beta": 118.75}, "sites": [["Tl", "4i", 0.2168, 0, 0.7042], ["Hg", "2a", 0, 0, 0], ["Au", "2d", 0, 0.5, 0.5], ["Cl", "4i", 0.229, 0, 0.1222], ["Cl", "8j", 0.053, 0.2535, 0.3325]], "relaxed_in": "r²SCAN+rVV10", "starting_structure": "a calculated one from the Alexandria database"}, "ground_state": {"method": "r²SCAN+rVV10", "program": "dft", "energy_above_hull_meV_per_atom": 45, "magnetic_order": "antiferromagnetic"}, "notes_on_the_results": {"notes": ["Every transition is moved up by 0.87 eV, which makes the least direct gap 1.55 eV, as in HSE06. The band gap in HSE06 is 1.52 eV, and without phonons nothing is absorbed between the two.", "The transition across r²SCAN+rVV10's least direct gap is weak: its Kane energy 2|p|²/m is 0.03 eV, as a mean over polarisations. No transition at that point up to 3.0 eV higher has a mean Kane energy of 1 eV. But absorption is strong just above that gap, so the transition across the least direct gap doesn't describe the edge.", "Some polarisation reaches 1 per μm at 1.55 eV, but from 1.91 to 2.78 eV none does, and only at 2.98 eV do they all. The first polarisation lies along b and the last nearly perpendicular to the bc plane, 87° apart. In between, the strongest absorption falls back to 0.00 per μm, at 2.04 eV.", "Up to 9 eV, the mean ε₂, smoothed by 0.1 eV, has peaks of 4.7 at 1.6 eV, 2.4 at 3.6 eV, 2.7 at 5.1 eV and 7.1 at 7.0 eV.", "The mean index rises by 0.5455 from 656 to 486 nm, for an Abbe number of 1.8, which doesn't count, since the crystal absorbs at or near those wavelengths.", "Sunlight (AM1.5G) offers 28.4 mA/cm² above the band gap of 1.52 eV, of which a film 500 nm thick on a mirror, with no reflection at its front, absorbs 12.6. With only the radiative loss of a perfect absorber with that gap, a film's efficiency would be 13.9%. That is as uncertain as the absorption near the edge.", "The shift exceeds the gap that it corrects, so the strength of the absorption near the edge is uncertain. Where that absorption is strong, the index is uncertain too, even at long wavelengths. In a magnet one shift for all transitions is crude, and those within an ion's own shell, which colour many such crystals, are missing. If p, d or f levels of Tl, Hg and Au form a band edge, spin–orbit coupling mixes them, which can brighten a weak or forbidden transition, though not one that parity forbids, and can shrink the spread between polarisations.", "A weaker band lies below the main absorption, and the onset at 1 per μm may be either's."]}, "run_times": {"this_property": ["HSE06 single point with band energies (20 atoms, 18 k-points, bands at 9 k-points, spin-polarised): 2.0 min on 32 vCPUs (Intel Xeon).", "r²SCAN+rVV10 single point with independent-particle optics (20 atoms, 72 k-points, 207 bands, k·p interpolation between the k-points, spin-polarised): 2.7 min on 16 vCPUs (Intel Xeon).", "r²SCAN+rVV10 single point with independent-particle optics (20 atoms, 72 k-points, 1 k-point for the optics, 31 empty bands, spin-polarised): 93 s on 16 vCPUs (Intel Xeon).", "Together these used 2.2 vCPU-hours."]}}